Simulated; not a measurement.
{"formula": "Cs2NaCuF6", "space_group": "Fm-3m", "property": "electric field gradients and quadrupole couplings", "method": {"name": "r²SCAN", "program": "dft", "known_error": "In our tests on 74 crystals, none a known magnet or with a U, 83 quadrupole couplings lay typically 10% from the measured ones, but small ones can be far off, and in four salts with nearly degenerate d orbitals Fe's Mössbauer splittings were mostly 1.6 to 3 times too large."}, "notes": ["The gradients are for atoms at rest. Vzz is the tensor's principal value of largest size. A coupling is the size of eQVzz/h, for the isotope's tabulated quadrupole moment Q (Stone, IAEA, INDC(NDS)-0833, 2021).", "The gradients are those of the magnetic state, whose order, uneven filling of the orbitals or slight distortion can give a site a gradient or an asymmetry that the structure's symmetry forbids. Where it makes a site's atoms differ, the largest is given. An NQR line leaves out the hyperfine field of that order, which would split it.", "The remaining notes are on the crystal's structure and ground state.", "r²SCAN can choose the wrong magnetic order, or give one to a crystal that really has none."], "caution": "The crystal's structure or ground state is in some doubt; see the notes after the results.", "values": {"sites": {"Cs": {"Vzz_1e21_V_per_m2": 0.0}, "Na": {"Vzz_1e21_V_per_m2": 0.0}, "Cu": {"Vzz_1e21_V_per_m2": -0.008, "asymmetry": 0.0, "isotope": "63Cu", "quadrupole_coupling_size_MHz": 0.043, "highest_NQR_line_MHz": 0.021}, "F": {"Vzz_1e21_V_per_m2": 13.6, "asymmetry": 0.0, "Vzz_axis": "along ⟨100⟩ (towards a neighbouring Cu)"}}}, "structure": {"cell": {"a": 8.654}, "sites": [["Cs", "8c", 0.25, 0.25, 0.25], ["Na", "4a", 0, 0, 0], ["Cu", "4b", 0.5, 0.5, 0.5], ["F", "24e", 0.2786, 0, 0]], "relaxed_in": "r²SCAN", "starting_structure": "a calculated one from the Alexandria database"}, "ground_state": {"method": "r²SCAN", "program": "dft", "energy_above_hull_meV_per_atom": 0, "magnetic_order": "antiferromagnetic"}, "notes_on_the_results": {"notes": ["Among the atoms of F, Vzz lies along 3 different directions.", "By Löwdin's projections, F's p orbital along the axis of Vzz holds 1.77 electrons, and the two across it 1.93 each on average. These counts move charge from anions to cations, so they compare only between sites with like neighbours, and to about 0.03 electron. In our tests an imbalance of under 0.2 electron followed the gradient poorly.", "The remaining notes are on the crystal's structure and ground state.", "Without a U, the gap in r²SCAN of a compound with moments on an open d shell can be several times too narrow."]}, "run_times": {"this_property": ["r²SCAN single point with electric field gradients (20 atoms, 108 k-points, spin-polarised): 72 s on 4 vCPUs (Intel Xeon).", "r²SCAN single point (20 atoms, 108 k-points, spin-polarised): 90 s on 4 vCPUs (Intel Xeon).", "Together these used 11 vCPU-minutes."]}}